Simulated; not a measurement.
{"formula": "CaRh2Sn", "space_group": "Fm-3m", "property": "Bader charges", "method": {"name": "r²SCAN, with Bader's analysis of the density", "program": "our DFT code", "known_error": "In our tests on over 100 crystals, our DFT code's and VASP's mean charges of an element differed by 0.01 e in the median, and by about 0.3 e at most, in perchlorates, where our DFT code's match a calculation with all the electrons."}, "notes": ["A Bader charge is not an oxidation state: in a salt it's usually smaller, and in an alloy it also counts how the atoms share the space.", "Our own script averages the atoms' charges, and gives any maximum of the density on a bond between two like atoms of a non-metal or metalloid to those atoms.", "Electrons between the atoms, as in an electride, count as an atom's unless the density has a maximum there.", "The values leave out spin–orbit coupling."], "caution": "The crystal's structure or ground state is in some doubt; see the notes after the results.", "values": {"mean_charges_e": {"Ca": 1.26, "Rh": -0.8, "Sn": 0.34}, "mean_basin_volumes_Å3": {"Ca": 11.0, "Rh": 20.1, "Sn": 18.6}}, "structure": {"cell": {"a": 6.537}, "sites": [["Ca", "4a", 0, 0, 0], ["Rh", "8c", 0.25, 0.25, 0.25], ["Sn", "4b", 0.5, 0.5, 0.5]], "relaxed_in": "r²SCAN", "starting_structure": "a calculated one from the Open Quantum Materials Database"}, "ground_state": {"method": "r²SCAN", "program": "our DFT code", "energy_above_hull_meV_per_atom": 30, "magnetic_order": "none"}, "notes_on_the_results": {"notes": ["The remaining notes are on the crystal's structure and ground state.", "Another structure of this formula, one built by analogy with a form of CaRh₂Si, in space group P6_3/mmc, lies 22 meV per atom below the crystal."]}, "run_times": {"this_property": ["Our DFT code, r²SCAN single point with Bader charges (4 atoms, 15×15×15 k-mesh): 14 s on 4 vCPUs (AMD EPYC)."]}}